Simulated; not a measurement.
{"formula": "La14MgBi", "space_group": "P4/mmm", "property": "Bader charges", "method": {"name": "r²SCAN, with Bader's analysis of the density", "program": "our DFT code", "known_error": "In our tests on over 100 crystals, our DFT code's and VASP's mean charges of an element differed by 0.01 e in the median, and by about 0.3 e at most, in perchlorates, where our DFT code's match a calculation with all the electrons."}, "notes": ["Sites are numbered by element in the order of the structure's list, and are given only where an element's atoms differ by 0.05 e or more.", "A Bader charge is not an oxidation state: in a salt it's usually smaller, and in an alloy it also counts how the atoms share the space.", "Our own script averages the atoms' charges, and gives any maximum of the density on a bond between two like atoms of a non-metal or metalloid to those atoms.", "The values leave out spin–orbit coupling."], "caution": "Some of these results are doubtful; see the notes after them.", "values": {"mean_charges_e": null}, "structure": {"cell": {"a": 7.365, "c": 10.506}, "sites": [["La", "1a", 0, 0, 0], ["La", "1c", 0.5, 0.5, 0], ["La", "2e", 0, 0.5, 0.5], ["La", "2f", 0, 0.5, 0], ["La", "8r", 0.2496, 0.2496, 0.2557], ["Mg", "1b", 0, 0, 0.5], ["Bi", "1d", 0.5, 0.5, 0.5]], "relaxed_in": "r²SCAN", "starting_structure": "a calculated one from the Alexandria database"}, "ground_state": {"method": "r²SCAN", "program": "our DFT code", "energy_above_hull_meV_per_atom": 32, "magnetic_order": "antiferromagnetic"}, "notes_on_the_results": {"notes": ["A run for this analysis departs from the ground state's: a moment differs by 0.50 μB. So one of the two isn't converged, or they are in different states. For that reason its figures, which follow, don't count as the crystal's values.", "Bader charges, in e, as each element's mean: La +0.16, Mg −0.55 and Bi −1.68.", "Where an element's atoms differ, their charges by site are: La1 −0.25, La2 −0.05, La3 +0.29, La4 +0.06 and La5 +0.23.", "The atoms' regions have mean volumes, in Å³, of: La 35.3, Mg 30.8 and Bi 45.1.", "The remaining notes are on the crystal's structure and ground state.", "Only some starts reach its moments, and DFT often gives such a metal moments that the real one lacks, so this one's may not be real."]}, "run_times": {"this_property": ["Our DFT code, r²SCAN single point with Bader charges, 2 runs (32 atoms, 196 k-points, spin-polarised): 7.1 to 16 min each on 16 vCPUs."]}}